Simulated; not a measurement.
{"material": "amorphous Sr₀.₇Zr₀.₃O₁.₃ on monolayer WS₂", "family": "amorphous insulators on monolayer channels", "design": {"channel": "WS2", "host": "Sr", "guest": "Zr", "share": 0.3, "nitrogen": 0}, "what": "one periodic stack of amorphous Sr₀.₇Zr₀.₃O₁.₃ and monolayer WS₂, with two interfaces", "formula": "Sr33W12Zr14H8O65S24", "method": "A stack is periodic, with one perfect trigonal prismatic sheet of 12 formula units between the two faces of a film of the insulator. The film was melted and quenched alone by the learned potential PET-MAD, with every mass set to 25 u, and four hydrogens on each face, which extra anions balance (two H₂O in an oxide). Restraints kept it within 21 Å, the anions apart, and each hydrogen on an anion near its face. That potential, with D3's dispersion, laid the sheet on the film and set the stack's height. Then r²SCAN+rVV10 relaxed its atoms for up to about eight steps at Γ, and r²SCAN at one other k-point lined up the sheet and the film's middle by the potentials at their atoms. The insulator's edges are medians over 6 cells of the glass alone, which PET-MAD quenched and r²SCAN relaxed. They are from PBE0 with 1/ε∞ of exact exchange, in one snapshot of PET-MAD's zero-point and 300 K vibrations. The sheet is cut from the 2H crystal, as r²SCAN+rVV10 relaxes that. Its edges are the free sheet's in HSE06, each moved as spin–orbit coupling moves r²SCAN's. The code is our DFT code, but for the crystal, the spin–orbit shifts and the glass's ε∞, which are VASP's.", "check_against_measurements": {"summary": "This method failed its check, against 20 barriers for holes by photoemission on MoS₂ and WS₂ of one or more layers. A change of insulator was 1.31 eV off (root mean square), where 0.5 was allowed and predicting no change gives 1.28. The values were 1.0 eV off, and the worst, one each of TiO₂ and ZnO, 2.5 eV. Three changes of channel on silica were 0.95 eV off, against 0.57. Six conduction edges by internal photoemission were from 0.4 eV too low to 1.4 eV too high. These figures are from before hydrogen was tethered to the anions in the melt. The channel's gap, which the barrier for electrons subtracts, is unchecked, as are the density, the permittivity and the bonds.", "properties": {}}, "caveats": ["The barriers rest on the dipoles of the film's faces, which the potential and the assumed amount of hydrogen set, and the standard errors leave that out. The potential feels no long-range field, and nothing keeps a film unpolarised. So a stack's barriers are for the film's middle, between faces whose own can differ by 2 eV. An insulator that is grown on a sheet may meet it quite differently, and its screening of the sheet's gap isn't included.", "A stack has a gap if r²SCAN gives it over 0.3 eV at its one k-point. The others are averaged in, and the mean is unsound if they are the majority.", "By our own rule, a cell is partly crystallised if its cations' strongest Bragg peak is over half a perfect crystal's. Glassy ones have 0.15 to 0.4 of it, and some lie between.", "The hybrid's gaps of these glasses can miss those of real films by about 2 eV either way. Silica's is 9.9 eV against a measured 8.9 (Afanas'ev and Stesmans, 2000).", "The quick quench leaves defects in some films, such as molecules of water, or silicon with under four anions."], "this_stack": {"electron_barrier_ev": 3.03, "hole_barrier_ev": -0.034, "r2scan_gap_at_one_k_point_ev": 1.106}, "mean_of_all_stacks": {"electron_barrier_ev": 3.346, "hole_barrier_ev": -0.35, "percent_with_a_gap": 86.667}, "partly_crystallised": false, "strongest_bragg_peak_of_the_cations": 0.455, "closest_pair_across_without_hydrogen": {"atoms": "S–O", "angstrom": 2.94}, "hydrogens_on_no_anion": 0, "oxygens_with_two_or_more_hydrogens": 1, "quench_ps": 14.7, "structure_from_learned_potential": {"lattice_angstrom": [[10.97, 0.0, 0.0], [-5.485, 9.5, 0.0], [0.0, 0.0, 25.739]], "sites_fractional": [["W", 0.1872, 0.6744, 0.0491], ["S", 0.855, 0.3414, 0.9864], ["S", 0.8524, 0.3399, 0.1071], ["W", 0.3539, 0.0079, 0.0492], ["S", 0.0231, 0.6764, 0.9875], ["S", 0.0193, 0.6756, 0.1075], ["W", 0.1876, 0.1754, 0.0489], ["S", 0.8534, 0.8399, 0.9874], ["S", 0.8535, 0.8416, 0.1087], ["W", 0.3534, 0.5074, 0.0487], ["S", 0.0218, 0.1745, 0.9871], ["S", 0.019, 0.1738, 0.1088], ["W", 0.5214, 0.8414, 0.0487], ["S", 0.1864, 0.5078, 0.9882], ["S", 0.1854, 0.5063, 0.1093], ["W", 0.5198, 0.3416, 0.0476], ["S", 0.1883, 0.0093, 0.9889], ["S", 0.187, 0.0083, 0.1098], ["W", 0.6867, 0.6743, 0.0481], ["S", 0.3527, 0.3416, 0.9877], ["S", 0.3548, 0.3419, 0.1092], ["W", 0.8535, 0.0074, 0.0475], ["S", 0.5193, 0.6736, 0.9877], ["S", 0.5204, 0.6747, 0.109], ["W", 0.6874, 0.1738, 0.0468], ["S", 0.3542, 0.84, 0.9892], ["S", 0.3543, 0.8418, 0.11], ["W", 0.8544, 0.5079, 0.047], ["S", 0.5187, 0.1733, 0.987], ["S", 0.5226, 0.1759, 0.1077], ["W", 0.0206, 0.8422, 0.0482], ["S", 0.6873, 0.5079, 0.9867], ["S", 0.688, 0.5079, 0.1079], ["W", 0.0198, 0.34, 0.048], ["S", 0.6864, 0.0067, 0.9865], ["S", 0.6885, 0.0093, 0.1084], ["O", 0.643, 0.0358, 0.7952], ["Sr", 0.3027, 0.1665, 0.6099], ["Sr", 0.0486, 0.0125, 0.2768], ["O", 0.5383, 0.9514, 0.3214], ["O", 0.2189, 0.4281, 0.4324], ["O", 0.7331, 0.7611, 0.5791], ["O", 0.3418, 0.814, 0.783], ["Sr", 0.9169, 0.5515, 0.7032], ["Sr", 0.8882, 0.9385, 0.74], ["O", 0.9405, 0.1898, 0.739], ["O", 0.8035, 0.0204, 0.4762], ["O", 0.648, 0.112, 0.2258], ["O", 0.0821, 0.9294, 0.5854], ["O", 0.829, 0.6436, 0.7807], ["O", 0.043, 0.3933, 0.2881], ["O", 0.6783, 0.9635, 0.7025], ["O", 0.6395, 0.1488, 0.4334], ["Zr", 0.9523, 0.227, 0.664], ["Zr", 0.0889, 0.1255, 0.8501], ["Sr", 0.1794, 0.1674, 0.4355], ["O", 0.4475, 0.7331, 0.6837], ["Sr", 0.7686, 0.4312, 0.3929], ["O", 0.5726, 0.3165, 0.5903], ["O", 0.2622, 0.5105, 0.8657], ["O", 0.2361, 0.7004, 0.2658], ["O", 0.0481, 0.441, 0.6629], ["Sr", 0.6943, 0.3396, 0.2082], ["Sr", 0.2888, 0.4759, 0.682], ["Zr", 0.9204, 0.8092, 0.6289], ["Sr", 0.741, 0.6617, 0.2998], ["O", 0.4508, 0.1593, 0.7882], ["Sr", 0.2554, 0.962, 0.7433], ["O", 0.8783, 0.0152, 0.8285], ["Zr", 0.5842, 0.1282, 0.5977], ["O", 0.877, 0.9868, 0.6403], ["Zr", 0.5296, 0.8418, 0.7568], ["O", 0.3257, 0.4921, 0.3301], ["Zr", 0.6447, 0.8365, 0.6411], ["Sr", 0.4379, 0.0578, 0.3821], ["O", 0.7907, 0.4305, 0.2974], ["Zr", 0.6265, 0.5288, 0.5863], ["O", 0.4158, 0.4372, 0.7486], ["Sr", 0.073, 0.8185, 0.3791], ["O", 0.4291, 0.0529, 0.6624], ["Sr", 0.6248, 0.8869, 0.2388], ["O", 0.2813, 0.8432, 0.4295], ["O", 0.4092, 0.0321, 0.5492], ["Sr", 0.7301, 0.9581, 0.3812], ["Sr", 0.1253, 0.5758, 0.4604], ["Zr", 0.6381, 0.5723, 0.7451], ["Zr", 0.7822, 0.4491, 0.8313], ["O", 0.9551, 0.51, 0.2078], ["Sr", 0.3557, 0.7282, 0.3577], ["Sr", 0.359, 0.2826, 0.3123], ["O", 0.5947, 0.5183, 0.5104], ["O", 0.5378, 0.6169, 0.2356], ["O", 0.4467, 0.5056, 0.6114], ["O", 0.0718, 0.5817, 0.3649], ["O", 0.5946, 0.4516, 0.8266], ["Zr", 0.3922, 0.2976, 0.8037], ["O", 0.8038, 0.917, 0.2943], ["O", 0.0251, 0.9171, 0.4562], ["Sr", 0.4799, 0.5237, 0.4184], ["O", 0.261, 0.8997, 0.8846], ["Sr", 0.2565, 0.4234, 0.543], ["O", 0.7434, 0.6374, 0.3909], ["Zr", 0.0234, 0.5834, 0.2852], ["O", 0.5606, 0.9175, 0.592], ["Sr", 0.7979, 0.7587, 0.8597], ["O", 0.0368, 0.2822, 0.8526], ["O", 0.9088, 0.2557, 0.391], ["O", 0.7187, 0.7163, 0.684], ["O", 0.1737, 0.1226, 0.7821], ["O", 0.4432, 0.2823, 0.4028], ["O", 0.5434, 0.7654, 0.4267], ["O", 0.1159, 0.1948, 0.3461], ["O", 0.9848, 0.7469, 0.2895], ["O", 0.0335, 0.8235, 0.6927], ["O", 0.4496, 0.2306, 0.2314], ["O", 0.8656, 0.3804, 0.7757], ["Sr", 0.2619, 0.4988, 0.2373], ["O", 0.0385, 0.9333, 0.8816], ["Sr", 0.7999, 0.2057, 0.2989], ["Sr", 0.1671, 0.6667, 0.853], ["O", 0.7038, 0.1884, 0.5344], ["Sr", 0.1836, 0.8826, 0.5112], ["O", 0.1312, 0.2529, 0.6285], ["O", 0.8472, 0.6019, 0.6107], ["O", 0.1833, 0.6562, 0.5488], ["O", 0.2666, 0.2161, 0.5217], ["O", 0.2925, 0.2647, 0.8709], ["O", 0.1972, 0.2409, 0.229], ["Zr", 0.8381, 0.2269, 0.4701], ["O", 0.9226, 0.5936, 0.8736], ["Sr", 0.3823, 0.9777, 0.2515], ["Sr", 0.3112, 0.8068, 0.6207], ["Sr", 0.7734, 0.7654, 0.4747], ["O", 0.8744, 0.437, 0.4746], ["O", 0.2549, 0.0208, 0.3202], ["Zr", 0.117, 0.373, 0.3591], ["Sr", 0.5363, 0.9234, 0.4932], ["O", 0.6235, 0.7429, 0.7869], ["O", 0.745, 0.2611, 0.8634], ["Sr", 0.9819, 0.0726, 0.5473], ["Sr", 0.524, 0.2637, 0.4948], ["Sr", 0.631, 0.1969, 0.7222], ["O", 0.6638, 0.4295, 0.7098], ["Zr", 0.8534, 0.196, 0.8125], ["O", 0.7731, 0.2256, 0.6406], ["O", 0.0068, 0.2981, 0.5219], ["Sr", 0.5071, 0.0607, 0.8619], ["Sr", 0.9231, 0.443, 0.5716], ["H", 0.1868, 0.2251, 0.1921], ["H", 0.5557, 0.5987, 0.2007], ["H", 0.3741, 0.2392, 0.2156], ["H", 0.0088, 0.5751, 0.1808], ["H", 0.3241, 0.479, 0.8789], ["H", 0.1701, 0.4157, 0.8608], ["H", 0.2556, 0.9086, 0.9215], ["H", 0.1186, 0.9157, 0.8836]]}, "structure_after_r2scan": {"lattice_angstrom": [[10.97, 0.0, 0.0], [-5.485, 9.5, 0.0], [0.0, 0.0, 25.739]], "sites_fractional": [["W", 0.2131, 0.6867, 0.0456], ["S", 0.8795, 0.3531, 0.9829], ["S", 0.8781, 0.3511, 0.1052], ["W", 0.3791, 0.0195, 0.0461], ["S", 0.0453, 0.6856, 0.9843], ["S", 0.0457, 0.6875, 0.105], ["W", 0.2137, 0.1874, 0.0457], ["S", 0.8777, 0.8515, 0.985], ["S", 0.8797, 0.8538, 0.1066], ["W", 0.3788, 0.5192, 0.0457], ["S", 0.0467, 0.1856, 0.9842], ["S", 0.045, 0.1863, 0.106], ["W", 0.5477, 0.8542, 0.0459], ["S", 0.2126, 0.5199, 0.9845], ["S", 0.2111, 0.5188, 0.1065], ["W", 0.5452, 0.3532, 0.0453], ["S", 0.2142, 0.0217, 0.9849], ["S", 0.2122, 0.0198, 0.107], ["W", 0.7122, 0.686, 0.046], ["S", 0.3793, 0.3539, 0.9843], ["S", 0.3799, 0.3536, 0.107], ["W", 0.8784, 0.0192, 0.0451], ["S", 0.5462, 0.6864, 0.9847], ["S", 0.5457, 0.6865, 0.1067], ["W", 0.713, 0.1857, 0.0442], ["S", 0.3819, 0.8538, 0.9854], ["S", 0.3799, 0.8531, 0.1072], ["W", 0.8788, 0.5186, 0.0447], ["S", 0.5443, 0.1856, 0.9841], ["S", 0.5471, 0.1861, 0.1057], ["W", 0.0464, 0.8541, 0.0451], ["S", 0.7118, 0.5195, 0.9842], ["S", 0.7131, 0.5191, 0.1063], ["W", 0.0452, 0.3526, 0.0448], ["S", 0.7124, 0.0186, 0.9835], ["S", 0.7138, 0.0215, 0.1066], ["O", 0.6245, 0.0213, 0.7985], ["Sr", 0.2938, 0.1702, 0.6041], ["Sr", 0.0535, 0.0193, 0.2815], ["O", 0.5359, 0.9516, 0.3215], ["O", 0.2276, 0.4494, 0.4318], ["O", 0.715, 0.7539, 0.5808], ["O", 0.3207, 0.817, 0.7782], ["Sr", 0.908, 0.5545, 0.7075], ["Sr", 0.8667, 0.9281, 0.7445], ["O", 0.9092, 0.1848, 0.7461], ["O", 0.8328, 0.0289, 0.4723], ["O", 0.6625, 0.1133, 0.2224], ["O", 0.0577, 0.9327, 0.5823], ["O", 0.8234, 0.6753, 0.7823], ["O", 0.0512, 0.394, 0.2875], ["O", 0.6545, 0.9534, 0.7047], ["O", 0.637, 0.1219, 0.435], ["Zr", 0.9412, 0.235, 0.6716], ["Zr", 0.075, 0.1203, 0.8533], ["Sr", 0.0985, 0.1447, 0.4446], ["O", 0.4305, 0.7197, 0.6842], ["Sr", 0.7622, 0.4327, 0.39], ["O", 0.5777, 0.3161, 0.5874], ["O", 0.2332, 0.5069, 0.8569], ["O", 0.2421, 0.7014, 0.2639], ["O", 0.0395, 0.4437, 0.6707], ["Sr", 0.7043, 0.3422, 0.2099], ["Sr", 0.281, 0.4658, 0.6796], ["Zr", 0.9068, 0.8052, 0.6289], ["Sr", 0.7483, 0.6689, 0.2991], ["O", 0.4317, 0.1538, 0.7904], ["Sr", 0.2401, 0.9711, 0.7384], ["O", 0.8624, 0.0108, 0.8341], ["Zr", 0.5765, 0.1229, 0.5971], ["O", 0.8543, 0.9671, 0.6474], ["Zr", 0.5073, 0.8321, 0.7577], ["O", 0.3341, 0.4936, 0.3297], ["Zr", 0.6271, 0.8252, 0.6436], ["Sr", 0.4401, 0.0586, 0.3835], ["O", 0.8033, 0.4309, 0.2952], ["Zr", 0.6174, 0.5242, 0.5837], ["O", 0.4056, 0.4255, 0.7469], ["Sr", 0.0837, 0.8192, 0.3775], ["O", 0.4195, 0.0553, 0.6614], ["Sr", 0.6206, 0.8838, 0.243], ["O", 0.2856, 0.8402, 0.4324], ["O", 0.4069, 0.0357, 0.5482], ["Sr", 0.7251, 0.9594, 0.3831], ["Sr", 0.1099, 0.5731, 0.4614], ["Zr", 0.6243, 0.5735, 0.7508], ["Zr", 0.7542, 0.4384, 0.8295], ["O", 0.9648, 0.5177, 0.2044], ["Sr", 0.3583, 0.7258, 0.3621], ["Sr", 0.3658, 0.2808, 0.3154], ["O", 0.5834, 0.5156, 0.5084], ["O", 0.5475, 0.6233, 0.2328], ["O", 0.4275, 0.474, 0.6086], ["O", 0.0801, 0.5835, 0.3635], ["O", 0.5725, 0.4597, 0.8327], ["Zr", 0.3806, 0.2966, 0.8066], ["O", 0.807, 0.9251, 0.2961], ["O", 0.0214, 0.9004, 0.4509], ["Sr", 0.4838, 0.5211, 0.4165], ["O", 0.23, 0.8537, 0.8846], ["Sr", 0.2647, 0.4264, 0.5327], ["O", 0.7467, 0.6433, 0.389], ["Zr", 0.0292, 0.5833, 0.2848], ["O", 0.544, 0.9065, 0.5944], ["Sr", 0.7822, 0.7501, 0.8634], ["O", 0.0161, 0.2713, 0.8632], ["O", 0.9192, 0.2615, 0.3925], ["O", 0.6928, 0.6916, 0.6847], ["O", 0.1557, 0.1218, 0.7843], ["O", 0.4985, 0.3062, 0.3947], ["O", 0.549, 0.765, 0.4285], ["O", 0.1254, 0.1995, 0.3506], ["O", 0.9901, 0.7465, 0.2883], ["O", 0.0242, 0.8167, 0.6906], ["O", 0.4584, 0.2331, 0.2307], ["O", 0.9053, 0.4159, 0.7917], ["Sr", 0.2714, 0.5002, 0.2394], ["O", 0.0322, 0.9313, 0.8862], ["Sr", 0.8127, 0.2051, 0.2987], ["Sr", 0.1133, 0.6361, 0.835], ["O", 0.7113, 0.1663, 0.5383], ["Sr", 0.1777, 0.889, 0.5113], ["O", 0.1043, 0.24, 0.6325], ["O", 0.8323, 0.5948, 0.6122], ["O", 0.1659, 0.6592, 0.5503], ["O", 0.2688, 0.2147, 0.5143], ["O", 0.2772, 0.2622, 0.8738], ["O", 0.2052, 0.2397, 0.2289], ["Zr", 0.8326, 0.2249, 0.4696], ["O", 0.8788, 0.5831, 0.8771], ["Sr", 0.381, 0.975, 0.2536], ["Sr", 0.2965, 0.8009, 0.6235], ["Sr", 0.7748, 0.7653, 0.473], ["O", 0.8532, 0.4244, 0.4756], ["O", 0.2604, 0.0212, 0.3201], ["Zr", 0.1264, 0.3805, 0.36], ["Sr", 0.522, 0.9116, 0.4942], ["O", 0.5964, 0.7301, 0.7898], ["O", 0.7074, 0.249, 0.8605], ["Sr", 0.9409, 0.0756, 0.5596], ["Sr", 0.518, 0.2634, 0.492], ["Sr", 0.6124, 0.1758, 0.7249], ["O", 0.6733, 0.4177, 0.7411], ["Zr", 0.8377, 0.1915, 0.8195], ["O", 0.7635, 0.2237, 0.6444], ["O", 0.0126, 0.3049, 0.518], ["Sr", 0.4693, 0.0332, 0.8588], ["Sr", 0.917, 0.442, 0.5724], ["H", 0.1881, 0.22, 0.1923], ["H", 0.5583, 0.5807, 0.2017], ["H", 0.3782, 0.2398, 0.2184], ["H", 0.0268, 0.5964, 0.1829], ["H", 0.311, 0.4952, 0.8676], ["H", 0.1462, 0.407, 0.8609], ["H", 0.2015, 0.8313, 0.9203], ["H", 0.106, 0.9045, 0.8844]]}, "definitions": "The barrier for holes is the channel's valence edge less the insulator's, and that for electrons is the insulator's conduction edge less the channel's. By our own rule, the glass's valence edge passes over one filled level for every 20 anions, which in oxides usually puts it 0.2 to 0.7 eV under the highest, and with nitrogen can put it further. Its conduction edge passes over up to as many empty levels that are spread over fewer than ten atoms.", "run_times": ["r²SCAN and HSE06 on the channel in our DFT code, 2 runs (3 to 12 atoms): 22 to 28 s each on 16 vCPUs (AMD EPYC, Intel Xeon).", "melt, quench and vibrations of the glass with PET-MAD, 6 runs (99 atoms): 1,698 to 3,676 s each on 4 vCPUs (AMD EPYC).", "r²SCAN relaxation of the glass in our DFT code, 6 runs (99 atoms): 137 to 946 s each on 16 vCPUs (AMD EPYC, Intel Xeon).", "levels of the glass in our DFT code, once with HSE06 and twice with dielectric-dependent PBE0, 6 runs (99 atoms): 280 to 644 s each on 16 vCPUs (AMD EPYC, Intel Xeon).", "melt and quench of the film with PET-MAD, 16 runs (120 atoms): 625 to 4,192 s each on 4 vCPUs (AMD EPYC, Intel Xeon).", "relaxation of the sheet on the film with PET-MAD and D3, 16 runs (156 atoms): 292 to 916 s each on 4 vCPUs (AMD EPYC).", "r²SCAN+rVV10 relaxation of the stack in our DFT code, 15 runs (156 atoms): 89 to 146 s each on 16 vCPUs (AMD EPYC, Intel Xeon).", "r²SCAN+rVV10 relaxation of the stack in our DFT code, with no result as it stopped with an error, 2 runs: 159 to 172 s each on 16 vCPUs (AMD EPYC)."]}